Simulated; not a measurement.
{"fragment": "SiClN(CH3)2", "formula": "SiC2H6NCl", "face": "δ-Ni₂Si(100)", "about": "Part of a network of reactions for the thermal atomic layer deposition of Ni2Si on itself. The slab was cut from the crystal at rev-vdW-DF2's lattice (a = 5.016, b = 3.715, c = 7.040 Å), and is 6.9 Å thick, with its lowest 44% of atoms held and Ni outermost. In rev-vdW-DF2 it had the lowest surface energy, by only 1 to 3%, of 57 endings of 9 low-index faces that aren't polar, each in its smallest cell, at chemical potentials midway between those of the film's equilibria with its two neighbouring solids. In rev-vdW-DF2's tests of this slab with Cl, CO and an adatom, a finer k-mesh than the energies' moved an energy of adsorption by up to 0.007 eV (0.5%), a wider cell (where the site was the same) by 0.009 eV (0.7%), and more held layers by 0.07 eV (5.0%), where the percentages are of those energies' mean size. The film is taken to be this form of the crystal, though it may grow in another, or be amorphous.", "method": "Plane-wave PAW DFT. rev-vdW-DF2 made the structures and vibrations, from starts that learned potentials proposed, and r²SCAN+rVV10, optB88-vdW and RPBE are single points on those structures. optB88-vdW is close kin to rev-vdW-DF2, so their agreement shows little, and RPBE has no dispersion, so it binds large fragments too weakly. A star marks what is adsorbed. Each fragment is alone in its cell on a clean face, where a film that grows is crowded and rough. Energies are electronic, with no zero-point energy unless they say so. The slab is Ni48Si24, with its lowest 32 atoms held, in a cell of 1.05 nm² by 25 Å, with a dipole correction. Its k-mesh is 2×2 shifted for structures and 3×3 for energies, which are extrapolated from a Gaussian smearing of 0.2 eV. Each energy had a search for lower electronic states. rev-vdW-DF2's also tested for a magnet, and the other methods have spin only where it found one. Free molecules and solids were relaxed in rev-vdW-DF2 too, in cells and meshes of their own, and each method has one cutoff for them and the slab. Atoms count as bonded within 1.22 times the sum of their covalent radii plus 0.1 Å, and hollows of different stacking aren't told apart. Wavenumbers are with the slab held still, so by the reduced mass the stretch of a bond to one of its atoms is too low, by up to about half where that atom is much the lighter.", "search": "The learned potential PET-MAD relaxed 112 starts, which were made by docking it at random sites. It then tried 96 changes to the lowest. Another learned potential relaxed 144 more starts. DFT relaxed 5 of the proposed structures.", "known_errors": ["Against 9 binding energies of H, O and small molecules on Ru, Rh and Ir, derived from measurements, the mean absolute error was 0.33 eV (29% of the mean size) in rev-vdW-DF2, 0.49 (43%) in r²SCAN+rVV10, 0.33 (29%) in optB88-vdW and 0.29 (25%) in RPBE. In rev-vdW-DF2, all of them were too strong. RPBE's error is mostly that of NH₃ and two alkanes, which it binds too weakly or not at all. In rev-vdW-DF2, 7 differences between them of over 0.2 eV (0.61 on average) were 25% off, and 100% had the right sign. So rev-vdW-DF2 missed our pass mark (0.2 eV and 25%, with differences under 50% off and 85% right in sign). Trends between faces are barely tested. No measured case had a halogen, a precursor or a large ligand, or was on Mo or a compound.", "A random 75 early fragments were searched again, about three times as hard and from another seed. In rev-vdW-DF2 that found a state over 0.1 eV lower (3% of a mean formation energy) in 6 of them, by at most 0.8 eV. The larger ones among them had had about 50 to 65 starts on PET-MAD, where later ones have 112."], "first_starts_that_became_something_else_on_PET-MAD": {"SiN(CH3)2* + Cl*": 9}, "formation_energy_eV": {"reaction": "2 CH4(g) + NH3(g) + SiH4(g) + HCl(g) → SiClN(CH3)2* + 5 H2(g)", "rev-vdW-DF2": -1.17, "r²SCAN+rVV10": -1.18, "optB88-vdW": -1.14, "RPBE": 0.56, "range": "1.74 eV, 172% of their mean size (0.04 eV without RPBE)", "signs": "differ, but only by RPBE's"}, "in_rev-vdW-DF2": {"bonded": "N to 1 Ni; Si to 3 Ni", "bonds_to_the_slab_Å": {"N5–Ni(s)": [2.03], "Si10–Ni(s)": [2.19, 2.39, 2.64]}, "own_bonds_Å": {"C1–N5": 1.48, "N5–C6": 1.48, "N5–Si10": 1.81, "Si10–Cl11": 2.11}, "bader_charge_e": 0.18, "bader_charges_e": {"C1": 0.3, "N5": -1.34, "C6": 0.31, "Si10": 1.53, "Cl11": -0.75}, "work_function_eV": {"clean": 4.95, "with_it": 4.41}, "d_band_centre_of_the_bonded_atoms_when_clean_eV": -1.52, "largest_move_of_a_slab_atom_Å": 0.28, "wavenumbers_cm-1": "58 68 90 124 163 175 184 220 255 282 303 385 421 492 587 913 1014 1076 1115 1130 1220 1389 1413 1421 1431 1438 1449 2909 2919 2978 2981 3027 3051", "poses_and_their_eV_above_it_on_the_structures_mesh": [["N to 1 Ni; Si to 3 Ni", 0.0], ["N to 1 Ni; Si to 2 Ni and 1 Si", 0.08], ["Si to 3 Ni; Cl to 1 Ni", 0.21], ["N to 1 Ni; Si to 3 Ni and 1 Si", 0.28]], "structure_Å": "C1 0.00 0.00 2.53; H2 1.08 -0.19 2.46; H3 -0.25 0.89 1.95; H4 -0.26 0.18 3.59; N5 -0.75 -1.17 2.03; C6 -0.50 -2.34 2.90; H7 0.59 -2.55 2.91; H8 -1.02 -3.23 2.52; H9 -0.84 -2.14 3.93; Si10 -2.37 -0.89 1.28; Cl11 -3.62 -2.20 2.35; Ni(s) -0.45 -1.66 0.08; Ni(s) -2.47 -1.17 -1.34; Ni(s) -3.07 0.78 0.04"}, "run_times": ["a search for a fragment's poses with the learned potential PET-MAD (83 atoms): 605 s on 16 vCPUs (Intel Xeon).", "relaxations with a learned potential, and not DFT (83 atoms): 28 s on one shared H100.", "rev-vdW-DF2 relaxation of a slab, 6 runs (72 to 83 atoms): 23 to 363 s each on 16 vCPUs (AMD EPYC, Intel Xeon).", "rev-vdW-DF2 single point on a slab, with a search for lower electronic states, 4 runs (72 to 83 atoms): 17 to 316 s each on 16 vCPUs (AMD EPYC).", "r²SCAN+rVV10 single point on a slab, with a search for lower electronic states, 2 runs (72 to 83 atoms): 100 to 479 s each on 16 vCPUs (AMD EPYC, Intel Xeon).", "optB88-vdW single point on a slab, with a search for lower electronic states, 2 runs (72 to 83 atoms): 37 to 58 s each on 16 vCPUs (AMD EPYC).", "RPBE single point on a slab, with a search for lower electronic states, 2 runs (72 to 83 atoms): 30 to 48 s each on 16 vCPUs (AMD EPYC).", "rev-vdW-DF2 force constants of an adsorbate by finite differences in the DFT code, 2 runs (83 atoms): 533 to 754 s each on 16 vCPUs (AMD EPYC, Intel Xeon)."]}